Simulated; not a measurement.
{"formula": "ZnCo2F6", "space_group": "P-31m", "property": "lattice thermal conductivity", "of": {"temperature_K": 300}, "method": {"name": "the phonons' Boltzmann equation with three-phonon, four-phonon and isotope scattering but none by spins, and wave-like tunnelling between branches, on forces from r²SCAN+U", "program": "The DFT code, phono3py 4.13 and FourPhonon 1.3, with our own scripts for the force constants", "known_error": "In our test of r²SCAN near 300 K on 44 crystals that are bonded in three dimensions, it lay typically 13% above single crystals' measured values and 50% above polycrystals', and one in ten was off by a factor of 2. None of those was a metal or a magnet, or held hydrogen."}, "notes": ["The crystal is taken as perfectly ordered, and any mixing of its elements on one kind of site, as in a solid solution, would usually lower the conductivity, and greatly if their masses differ widely.", "The conductivity is a mean over directions, for the perfect lattice as it is at 0 K, whether or not that survives to this temperature.", "The force constants were fitted to the forces in 52 randomly displaced supercells, with Born charges found by perturbation theory with PBEsol+U, on the crystal as relaxed in that, with a U of 3.32 eV on Co.", "The forces are those of the antiferromagnetic state that was calculated, at 0 K. Heat that the spins carry is left out, and so is their scattering of phonons. That scattering would lower the lattice's part, above all where the spins are disordered. In our test at 300 K, MnF₂, MnO and MnTe, and NiO and Fe₂O₃ with a U, came out at 0.7 to 1.4 times their measured conductivities, but Cr₂O₃ at 3.4 times.", "The strongest bonds set the cubic forces' share, which says little of a loosely held atom.", "The carriers' medians are weighted by the heat that each mode carries, and that of the free path needn't be the product of the other two. These medians follow whichever modes still carry the heat, so more scattering can raise them.", "Branches are counted from the lowest at each wavevector.", "The phonons' mesh has 1,331 wavevectors, and a listed mode's share of the heat is that of all its equivalent wavevectors together. The modes nearest Γ also stand for the longer waves that the mesh misses, so their shares, and those of the lowest frequencies, depend on the mesh.", "Tunnelling between branches is in the conductivity, and is left out of the shares of the heat and of the medians.", "The heat capacity and the diffusivity too are the vibrations' alone.", "Wavevectors q are in the reciprocal axes of the conventional cell.", "The remaining notes are on the crystal's structure and ground state.", "In our tests on five chlorides and bromides, the gap in r²SCAN with a U was up to 1.5 eV too narrow. We have tested no fluoride, whose gap may be several eV too narrow.", "r²SCAN+U can choose the wrong magnetic order, or give one to a crystal that really has none."], "structure": {"cell": {"a": 5.189, "c": 4.392}, "sites": [["Zn", "1a", 0, 0, 0], ["Co", "2d", "1/3", "2/3", 0.5], ["F", "6k", 0.3304, 0, 0.2562]], "relaxed_in": "r²SCAN+U (U = 2.3 eV on Co)", "starting_structure": "a calculated one from the Alexandria database"}, "values": {"conductivity_W_per_m_K": 6.2, "conductivity_by_axis_W_per_m_K": {"a": 6.3, "b": 6.3, "c": 5.9}, "isotopically_pure_conductivity_W_per_m_K": 6.2, "conductivity_in_100_nm_grains_W_per_m_K": 4.7, "conductivity_by_axis_within_one_100_nm_grain_W_per_m_K": {"a": 4.8, "b": 4.8, "c": 4.5}, "frequency_below_which_heat_is_carried_in_100_nm_grains_cm-1": {"50%": 88, "90%": 225}, "percent_of_heat_by_the_lowest_three_branches_in_100_nm_grains": 61, "lattice_thermal_diffusivity_mm2_per_s": 2.0, "isochoric_heat_capacity_MJ_per_m3_K": 3.13, "heat_carriers": {"median_free_path_nm": 19, "median_speed_km_per_s": 2.8, "median_lifetime_ps": 5.7, "percent_of_heat_capacity_that_carries_half_the_heat": 1.6}, "frequency_below_which_heat_is_carried_cm-1": {"50%": 76, "90%": 197}, "percent_of_heat_by_frequency_cm-1": {"0 to 50": 31, "50 to 100": 35, "100 to 150": 16, "150 to 200": 8, "200 to 250": 4, "250 to 300": 2, "over 300": 4}, "percent_of_heat_by_branch": {"1": 30, "2": 20, "3": 19, "4": 9, "5": 3, "6": 3, "7 to 27": 16}, "modes_that_carry_the_most_heat": [{"branch": 3, "at": "q = (1/11, 0, 0)", "equivalent_wavevectors": 6, "frequency_cm-1": 40, "speed_km_per_s": 5.9, "lifetime_ps": 26, "percent_of_heat": 5.0}, {"branch": 1, "at": "q = (1/11, 0, 1/11)", "equivalent_wavevectors": 12, "frequency_cm-1": 23, "speed_km_per_s": 2.4, "lifetime_ps": 67, "percent_of_heat": 3.7}, {"branch": 3, "at": "q = (1/11, 0, 1/11)", "equivalent_wavevectors": 12, "frequency_cm-1": 57, "speed_km_per_s": 5.7, "lifetime_ps": 9.8, "percent_of_heat": 3.1}, {"branch": 1, "at": "q = (1/11, 0, 0)", "equivalent_wavevectors": 6, "frequency_cm-1": 19, "speed_km_per_s": 2.8, "lifetime_ps": 68, "percent_of_heat": 2.9}, {"branch": 2, "at": "q = (1/11, 0, 1/11)", "equivalent_wavevectors": 12, "frequency_cm-1": 30, "speed_km_per_s": 3.2, "lifetime_ps": 23, "percent_of_heat": 2.3}, {"branch": 3, "at": "q = (0, 0, 1/11)", "equivalent_wavevectors": 2, "frequency_cm-1": 34, "speed_km_per_s": 4.8, "lifetime_ps": 44, "percent_of_heat": 2.2}, {"branch": 2, "at": "q = (1/11, 0, 0)", "equivalent_wavevectors": 6, "frequency_cm-1": 23, "speed_km_per_s": 3.3, "lifetime_ps": 33, "percent_of_heat": 2.0}, {"branch": 1, "at": "q = (1/11, 0, 2/11)", "equivalent_wavevectors": 12, "frequency_cm-1": 40, "speed_km_per_s": 3.1, "lifetime_ps": 20, "percent_of_heat": 1.5}], "heat_capacity_weighted_anharmonic_linewidth_percent_of_frequency": 2.6, "cubic_forces_at_classical_thermal_displacements_percent_of_harmonic": 22, "four_phonon_percent_of_heat_carrying_phonons_scattering": 7, "tunnelling_percent_of_conductivity": 7}, "ground_state": {"method": "r²SCAN+U", "program": "dft", "energy_above_hull_meV_per_atom": 34, "magnetic_order": "antiferromagnetic"}, "notes_on_the_results": {"notes": ["The conductivity would be 7% higher without four-phonon scattering, and 1% higher in the relaxation-time approximation.", "Our own correction for the longest sound waves, which phono3py's mesh samples poorly, gives 9% of the conductivity.", "The grains' walls are taken to scatter every phonon. The conductivity in grains includes 0.43 W/(m K) of tunnelling, which was calculated again with the walls' scattering added to the modes' widths. The values by axis within one grain include tunnelling.", "Tunnelling isn't calculated again for the mean values without four-phonon scattering and with one isotope of each element, but is held at 0.43 W/(m K).", "By the fitted force constants, the lowest optical mode at Γ is 91 cm⁻¹, moving the atoms mostly along c, with 82% of its kinetic energy on Co and 18% on F; and the lowest mode of the waves that double the cell, at L, is 73 cm⁻¹, with 48% of its kinetic energy on Co, 32% on Zn and 20% on F. A mode can be low because its atoms are heavy, so these shares needn't show which atom is held most loosely.", "A separate calculation of its harmonic spectrum, by frozen waves, found no imaginary mode at its own wavevectors."]}, "run_times": {"this_property": ["Drawing of randomly displaced supercells: 1 s on 4 vCPUs (AMD EPYC).", "r²SCAN+U single point, 56 runs (spin-polarised): from 17 s (54 atoms, 6 k-points) to 84 s (90 atoms, 2×2×2 k-mesh) on 16 vCPUs, summing to 36 min.", "PBEsol+U single point, 5 runs (18 atoms, spin-polarised): from 6 s (48 k-points, light settings) to 16 s (245 k-points) on 4 vCPUs (AMD EPYC), summing to 49 s.", "PBEsol+U search for the lowest filling of the orbitals, 2 runs (18 atoms, 18 k-points, spin-polarised, light settings): 6 to 21 s each on 4 vCPUs (AMD EPYC).", "PBEsol+U relaxation (18 atoms, 48 k-points, spin-polarised, 5 steps): 14 s on 4 vCPUs (AMD EPYC).", "PBEsol+U single point with band energies (18 atoms, 245 k-points, bands at 51 k-points, spin-polarised): 7 s on 16 vCPUs (AMD EPYC).", "PBEsol+U single point with band energies (18 atoms, 245 k-points, bands at 3 k-points, spin-polarised): 15 s on 4 vCPUs (AMD EPYC).", "PBEsol+U DFPT permittivity and Born charges with their ground state (18 atoms, 48 k-points, spin-polarised): 93 s on 16 vCPUs (AMD EPYC).", "phono3py and FourPhonon, phonon Boltzmann transport with three-phonon scattering and randomly sampled four-phonon processes, after a fit of force constants to given forces (9 atoms, 1,331 three-phonon q-points): 5.2 min on 16 vCPUs (AMD EPYC).", "Together these used 12 vCPU-hours."]}}